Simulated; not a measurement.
{"property": "capture of carriers at a defect's level", "host": "In₀.₅Ga₀.₅As, with In and Ga in alternate (001) planes (the real alloy is mostly random)", "formula": "InGaAs2", "space_group": "P-4m2", "defect": "Fe on a site of Ga", "symbol": "Fe_Ga", "level": "(0/-1)", "series": ["Capture at the levels of Fe_Ga in In₀.₅Ga₀.₅As, with In and Ga in alternate (001) planes (the real alloy is mostly random)", "Capture at the (0/-1) level of Fe_Ga in In₀.₅Ga₀.₅As, with In and Ga in alternate (001) planes (the real alloy is mostly random), alone and with a neighbouring defect", "Capture at the (0/-1) level of defects on a site of Ga in In₀.₅Ga₀.₅As, with In and Ga in alternate (001) planes (the real alloy is mostly random)", "Capture at the (0/-1) level of Fe on a cation's site, in several hosts"], "method": "Every value is calculated by DFT, and not measured, in our plane-wave PAW DFT code. Each is under its method's name: the screened hybrid HSE06; DD-r²SCAN, which is r²SCAN with a share of 1/ε∞ = 0.086 of unscreened exact exchange; the middle-range hybrid HISS; or plain r²SCAN, whose gap is too narrow. The cell has 216 sites, on r²SCAN's lattice, with one mean-value k-point and smooth cutoffs centred on 390 eV (HSE06 and HISS) and 510 eV (DD-r²SCAN and r²SCAN). The defect's runs and the band edges take large frozen cores for As. Each charge's start came from a search of many sites, shapes and spins in r²SCAN and HSE06. HSE06 relaxed those starts. To find two states that a downhill path joins, one charge's structure is then given the other charge and relaxed. Each method relaxed both states at those spins, and followed each along the line through the minima, with closed shells kept unpolarised. Lower electronic states were searched for at both minima's structures, and not at the other points. The points take a looser SCF tolerance than the default, which moved a test's energy by under 0.2 meV. Where the carrier leaves its orbital on the defect, the difference of the two curves is extended as a straight line. Levels have Kumagai and Oba's correction (Phys. Rev. B 89, 195205), and count from that method's own band edges. The ions beyond the cell are added, as a second vibration that a point charge displaces, to the relaxation energies, Huang–Rhys factors, light, barriers and cross-sections. Cross-sections follow Alkauskas, Yan and Van de Walle (Phys. Rev. B 90, 075202), on each method's anharmonic curves. All take HSE06's electron–phonon coupling with the bands within 26 meV of the edge, uncorrected for the cell's charge, and a point charge's Sommerfeld factor at HSE06's harmonic mean mass. That analysis is by our own code. There is no spin–orbit coupling, dispersion term, vibrational entropy or narrowing of the gap by vibrations.", "lab_check": {"result": "This kind missed most of the marks that were set before it was compared with measurements. Only its levels passed. The figures are HSE06's, mostly for Si, Ge and GaN, and no gate oxide or silicon nitride was checked.", "levels": "Passed in HSE06 and DD-r²SCAN, and missed in the other two. 55 of 57 were found, and missed by 0.13 eV on average (10% of the gap), and by up to 0.67. DD-r²SCAN's missed by 0.13, HISS's by 0.18 and r²SCAN's by 0.28. Differences within a host missed by 0.14 eV, which is 90% of their mean size, though those over 0.2 eV had the right sign in 93% of pairs. The only three in oxides (Ga₂O₃ and ZnO) were all about 0.4 eV too shallow (34 to 71% of their depth). HSE06's gaps of GaN and AlN are 8% too narrow, and the other hybrids' 5 to 16% too wide. Oxides' gaps may be further off.", "relaxation_energies": "Missed. 20 were too large by 0.17 eV on average (53% of the measured mean), as an offset and not a factor, and the other hybrids' were larger still. In GaN about 0.07 eV of that comes from how the measured ones are defined. Changes within a host were good to 28%, and those over 0.1 eV had the right sign in 96% of pairs. Ten phonon energies were 37% too low, largely as they leave out the ions beyond the cell.", "light": "Missed. All 16 energies were too low, by 0.45 eV on average (17%; DD-r²SCAN's missed by 12% and HISS's by 11%) and by up to 1.3 in ZnO, though changes over 0.2 eV within a host all had the right sign. Ten widths in GaN were within 11% on average, but their order was unreliable.", "cross_sections": "Missed badly. 30 of 44 got a value. The 16 that release under three times their relaxation energy were off by a median factor of 10, and by up to 10⁵. The other 14 were off by a median factor of about 6,000, and by up to 10¹⁰ or more, nearly all too low, as were all 7 at attractive centres.", "barriers": "Missed. The cross-sections' own had a value for only 11, which missed by 0.02 eV on average, or as much as their size. Of the 16 classical barriers on the curves, 8 were under 0.1 eV, and the rest were 0.12 to 2.3 eV. So a high barrier or a small cross-section here doesn't show that the real capture is slow."}, "known_error": "A random sample, of 69 levels of 25 defects, was repeated in HSE06 in a cell about twice as large, at one k-point. In gaps over 2 eV the levels moved by 0.3% of the gap on average, the relaxation energies by 1.5% of their mean and the barriers by 5% of theirs. In narrower gaps those were 1.3%, 7% and 27%, the last mostly in a few cases. Cross-sections typically moved under twofold, but at worst by over 10⁵ (in Ge). By the later, fuller set of those repeats, about one in nine distances between the minima, and one in seven Huang–Rhys factors, moved by 10% or more. Searching 26 crossings in all coordinates changed their barriers by about 20% of their mean, and lowered 5 by over 0.1 eV. In a small cell, VASP's HSE06 repeated 172 sums of the two relaxation energies to 0.3% of their mean in the wider gaps, and to 0.5% in the narrower. In one more it ended in another electronic state, and was 55% higher. A barrier that rests on an extended curve is rough. Searching 47 defects again, with three times the random moves, found a state that was over 0.1 eV lower at 5 of their 154 stable charges (3%), all in oxides.", "definitions": "Q is the mass-weighted distance along the straight line from the higher charge's minimum (x = 0) to the lower's (x = 1). A charge's relaxation energy is its energy at the other's structure above its own minimum. Its phonon energy is from the cell's curvature along Q about that minimum, and its Huang–Rhys factor counts the phonons in its relaxation. A barrier on the curves is the least classical energy at which the two states meet, with the carrier at its band's edge. Tunnelling or a crossing off the line can make a real activation energy far lower, and a repulsive centre's field adds to it. Marcus's is (released − λ)²/4λ, for the mean relaxation energy λ, where the two are within twofold. A capture is inverted if it releases more than the final charge's relaxation energy. Light's energies are vertical ones, between the level and that band's edge. They're given where they lie in the gap and both charges keep the carrier on the defect, and don't show that it glows. A width is at half height, for a Gaussian. It takes one vibration along the line for all those in the cell, and so is narrower than they would give wherever soft and stiff ones both take part. A cross-section is for direct capture by many phonons alone, into one final structure, and is the coefficient over √(3kT/m), with the density-of-states mass. It leaves out capture through excited or hydrogen-like states, other vibrations, Auger capture and light, so a real one can be far larger. The carrier is taken to be in its band, though many oxides trap holes by themselves. A host's atom between the sites, with an empty site beside it, has sometimes just swung aside by about 1 Å, with its bonds whole. A small v is a vacancy.", "notes_with_values_in_HSE06_unless_they_name_another_method": ["Some of these results are doubtful; see the notes after them."], "band_gap_eV": {"HSE06": 0.63, "DD-r²SCAN": 0.65, "HISS": 0.95, "r²SCAN": 0.3}, "level_above_valence_band_eV": {"HSE06": 0.21, "DD-r²SCAN": 0.45, "HISS": 0.0, "r²SCAN": 0.4}, "distance_between_the_minima_u½Å": {"HSE06": 1.37, "DD-r²SCAN": 1.32, "HISS": 1.42, "r²SCAN": 1.22}, "longest_move_of_an_atom_Å": {"HSE06": 0.03, "DD-r²SCAN": 0.03, "HISS": 0.04, "r²SCAN": 0.03}, "part_of_each_relaxation_energy_from_ions_beyond_the_cell_eV": 0.02, "states": [{"charge": 0, "net_spin_μB": 5, "structure_in_HSE06": "One Fe lies on a 4-fold site of Ga, with 4 As at 2.46 to 2.47 Å.", "relaxation_energy_eV": {"HSE06": 0.09, "DD-r²SCAN": 0.08, "HISS": 0.11, "r²SCAN": 0.07}, "phonon_energy_meV": {"HSE06": 18, "DD-r²SCAN": 18, "HISS": 19, "r²SCAN": 17}, "Huang_Rhys_factor": {"HSE06": 4.7, "DD-r²SCAN": 4.3, "HISS": 5.2, "r²SCAN": 3.6}}, {"charge": -1, "net_spin_μB": 4, "structure_in_HSE06": "One Fe lies on a 4-fold site of Ga, with 4 As at 2.49 to 2.50 Å.", "relaxation_energy_eV": {"HSE06": 0.09, "DD-r²SCAN": 0.08, "HISS": 0.11, "r²SCAN": 0.07}, "phonon_energy_meV": {"HSE06": 19, "DD-r²SCAN": 18, "HISS": 20, "r²SCAN": 17}, "Huang_Rhys_factor": {"HSE06": 4.7, "DD-r²SCAN": 4.2, "HISS": 5.2, "r²SCAN": 3.6}}], "electron_capture": {"reaction": "Fe_Ga(0) + e⁻ → Fe_Ga(-1)", "centre": "neutral", "energy_released_eV": {"HSE06": 0.42, "DD-r²SCAN": 0.2, "HISS": 0.95, "r²SCAN": -0.1}, "barrier_rests_on_an_extended_curve_in": "HISS", "barrier_on_the_curves_eV": {"HSE06": 0.28, "DD-r²SCAN": 0.04, "HISS": 1.59, "r²SCAN": 0.1}, "Marcus's_barrier_eV": {"HSE06": 0.29, "DD-r²SCAN": 0.04, "HISS": 1.62, "r²SCAN": 0.1}, "emitted_light_eV": {"HSE06": 0.33, "DD-r²SCAN": 0.12, "HISS": 0.84}, "its_width_at_0_K_eV": {"HSE06": 0.1, "HISS": 0.11}, "absorbed_light_that_frees_the_carrier_eV": {"HSE06": 0.51, "DD-r²SCAN": 0.28}, "no_cross_section": "No usable electron–phonon coupling was obtained."}, "hole_capture": {"reaction": "Fe_Ga(-1) + h⁺ → Fe_Ga(0)", "centre": "attractive", "energy_released_eV": {"HSE06": 0.21, "DD-r²SCAN": 0.45, "HISS": 0.0, "r²SCAN": 0.4}, "barrier_on_the_curves_eV": {"HSE06": 0.04, "DD-r²SCAN": 0.43, "HISS": 0.03, "r²SCAN": 0.44}, "Marcus's_barrier_eV": {"HSE06": 0.04, "DD-r²SCAN": 0.4, "HISS": 0.03, "r²SCAN": 0.4}, "emitted_light_eV": {"HSE06": 0.12, "DD-r²SCAN": 0.37}, "its_width_at_0_K_eV": {"DD-r²SCAN": 0.1}, "absorbed_light_that_frees_the_carrier_eV": {"HSE06": 0.3, "DD-r²SCAN": 0.53, "HISS": 0.11}, "no_cross_section": "No usable electron–phonon coupling was obtained."}, "agreement_between_methods": {"the_level_lies": {"in the gap's lower half": "HSE06 and HISS", "in the gap's upper half": "DD-r²SCAN", "outside the gap": "r²SCAN"}, "the_lower_barrier_on_the_curves_is": {"the hole's": "HSE06 and HISS", "the electron's": "DD-r²SCAN and r²SCAN"}, "the_electron's_capture_is": {"inverted": "HSE06, DD-r²SCAN and HISS", "not inverted": "r²SCAN"}, "the_hole's_capture_is": {"inverted": "HSE06, DD-r²SCAN and r²SCAN", "not inverted": "HISS"}, "range_of_λ_among_the_hybrids_as_percent_of_its_mean": 26}, "atoms_in_HSE06": {"orbital_that_takes_the_carrier": "By Löwdin's projections at x = 0.5 and one k-point, which can make like atoms differ, it has 92% on Fe1 (mostly d), and 0% on the half of the atoms that is furthest from the defect.", "bonds_and_near_distances_that_change_most_Å_from_0_to_-1": ["Ga1–As4 2.483 → 2.446", "As3–Ga2 2.482 → 2.446", "Ga4–As1 2.482 → 2.446", "As2–Ga3 2.482 → 2.447", "As1–Fe1 2.463 → 2.496", "As2–In1 2.624 → 2.595"], "columns": "atom | place at x = 0, in Å from the defect's middle | move to x = 1, in Å | moments at x = 0 and 1, in μB | Bader charges likewise", "nearest_atoms": ["Fe1 | 0.00 0.00 0.00 | 0.00 0.00 0.00 | 3.85 3.56 | 0.93 0.83", "As1 | 0.00 2.07 1.33 | 0.00 0.03 0.01 | 0.11 0.04 | -0.87 -0.87", "As2 | 0.00 -2.07 1.34 | 0.00 -0.03 0.01 | 0.13 0.04 | -0.86 -0.87", "As3 | -2.07 0.01 -1.34 | -0.03 0.01 0.00 | 0.13 0.04 | -0.86 -0.88", "As4 | 2.07 0.01 -1.34 | 0.03 0.00 0.00 | 0.13 0.04 | -0.86 -0.88", "In1 | 2.07 -2.07 2.95 | -0.02 -0.02 -0.01 | 0.02 0.01 | 0.83 0.83", "Ga1 | 4.17 0.00 0.00 | 0.01 0.00 -0.03 | 0.02 0.01 | 0.82 0.82", "Ga2 | -4.17 0.00 0.00 | -0.01 0.00 -0.03 | 0.02 0.01 | 0.82 0.82", "Ga3 | 0.00 -4.17 0.00 | 0.00 0.00 0.03 | 0.02 0.01 | 0.82 0.82", "Ga4 | 0.00 4.17 0.01 | 0.00 0.00 0.03 | 0.02 0.01 | 0.82 0.82"]}, "curves_in_HSE06": {"columns": "x | Q in u½Å | the cell's energy in eV above its own minimum, of Fe_Ga(0) | of Fe_Ga(-1). Brackets mark a point that the curve leaves out, as one charge's electrons are changing their state there or before it, and a dash one that wasn't obtained.", "points": ["-6.15 | -8.45 | 2.591 | 3.508", "-4.46 | -6.13 | 1.392 | 2.102", "-2.88 | -3.96 | 0.592 | 1.089", "-1.37 | -1.88 | 0.136 | 0.416", "0.00 | 0.00 | 0.000 | 0.076", "0.25 | 0.34 | 0.005 | 0.043", "0.50 | 0.69 | 0.019 | 0.019", "0.75 | 1.03 | 0.042 | 0.005", "1.00 | 1.37 | 0.075 | 0.000", "2.35 | 3.23 | 0.424 | 0.145", "3.73 | 5.13 | 1.095 | 0.611", "5.09 | 7.00 | (1.613) | 1.412", "6.49 | 8.92 | – | 2.614"]}, "host_crystal": {"primitive_cell_Å": ["4.1530 0.0000 0.0000", "0.0000 4.1530 0.0000", "0.0000 0.0000 5.9224"], "supercell_matrix": [[3, -3, 0], [3, 3, 0], [0, 0, 3]], "nearest_image_Å": 17.6, "means_over_directions_in_HSE06": {"optical_permittivity": 11.64, "static_permittivity": 14.2, "mean_longitudinal_optical_phonon_meV": 32}, "masses_of_one_band_and_valley_in_HSE06": {"electron": {"density_of_states": 0.037, "harmonic_mean": 0.037}, "hole": {"density_of_states": 0.45, "harmonic_mean": 0.088}}}, "notes_on_the_results": {"notes_with_values_in_HSE06_unless_they_name_another_method": ["At the other charge's structure Fe_Ga(0) has a lower electronic state than the one whose values are given: by 0.12 eV in HISS (net spin 3 μB).", "In HISS a second electron changes its orbital between the two states, so a real capture probably passes through an excited state.", "In r²SCAN the level lies outside the gap, so one of the two charges would give up its carrier to a band.", "In this host bonds that should be equal can come out slightly unequal. "]}, "run_times": ["HSE06 relaxation and search for lower electronic states in our DFT code, 3 runs (216 atoms): 91 to 234 s each on one H100.", "HSE06 in our DFT code: both charges' relaxations, the points of both curves, and the searches for lower electronic states (216 atoms): 1,053 s on one H100.", "HSE06 relaxation of the perfect supercell, and band edges in the primitive cell, in our DFT code (216 atoms): 17 s on one H100.", "DD-r²SCAN in our DFT code: both charges' relaxations, the points of both curves, and the searches for lower electronic states (216 atoms): 1,216 s on one H100.", "DD-r²SCAN relaxation of the perfect supercell, and band edges in the primitive cell, in our DFT code (216 atoms): 22 s on one H100.", "HISS in our DFT code: both charges' relaxations, the points of both curves, and the searches for lower electronic states (216 atoms): 1,191 s on one H100.", "HISS relaxation of the perfect supercell, and band edges in the primitive cell, in our DFT code (216 atoms): 38 s on one H100.", "r²SCAN in our DFT code: both charges' relaxations, the points of both curves, and the searches for lower electronic states (216 atoms): 8,090 s on 32 vCPUs (AMD EPYC 9755).", "r²SCAN relaxation of the perfect supercell, and band edges in the primitive cell, in our DFT code (216 atoms): 109 s on 32 vCPUs (AMD EPYC 9755)."]}